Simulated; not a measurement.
{"formula": "Hg3Cd3P2Cl6", "space_group": "P-3m1", "property": "Bader charges", "method": {"name": "r²SCAN+rVV10, with Bader's analysis of the density", "program": "our DFT code", "known_error": "In our tests on over 100 crystals, our DFT code's and VASP's mean charges of an element differed by 0.01 e in the median, and by about 0.3 e at most, in perchlorates, where our DFT code's match a calculation with all the electrons."}, "notes": ["Sites are numbered by element in the order of the structure's list, and are given only where an element's atoms differ by 0.05 e or more.", "A Bader charge is not an oxidation state: in a salt it's usually smaller, and in an alloy it also counts how the atoms share the space.", "Our own script averages the atoms' charges, and gives any maximum of the density on a bond between two like atoms of a non-metal or metalloid to those atoms.", "The values leave out spin–orbit coupling.", "The remaining notes are on the crystal's structure and ground state.", "The gap in r²SCAN+rVV10 is typically 20 to 30% too narrow, by our tests."], "structure": {"cell": {"a": 7.518, "c": 7.438}, "sites": [["Hg", "3e", 0.5, 0, 0], ["Cd", "1b", 0, 0, 0.5], ["Cd", "2d", "1/3", "2/3", 0.4793], ["P", "2d", "1/3", "2/3", 0.1423], ["Cl", "6i", 0.1721, 0.8279, 0.682]], "relaxed_in": "r²SCAN+rVV10", "starting_structure": "a calculated one, made by putting other elements into a structure from the Materials Project or the Crystallography Open Database and relaxing it with the learned potential PET-OMat"}, "values": {"mean_charges_e": {"Hg": 0.4, "Cd": 1.09, "P": -0.28, "Cl": -0.65}, "charges_of_unlike_sites_e": {"Cd1": 1.23, "Cd2": 1.02}, "mean_basin_volumes_Å3": {"Hg": 26.1, "Cd": 19.0, "P": 23.1, "Cl": 28.6}}, "ground_state": {"method": "r²SCAN+rVV10", "program": "our DFT code", "energy_above_hull_meV_per_atom": 20, "magnetic_order": "none"}, "notes_on_the_results": {"notes": ["The basins leave out 3% of the cell, where the density is under 0.001 electrons per bohr³."]}, "run_times": {"this_property": ["Our DFT code, r²SCAN+rVV10 single point with Bader charges (14 atoms, 5×5×5 k-mesh): 40 s on 4 vCPUs (Intel Xeon)."]}}